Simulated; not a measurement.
{"formula": "Ba2NF", "space_group": "R-3m", "property": "orbital make-up of the electronic states", "method": {"name": "r²SCAN, with Löwdin's projections of the states", "program": "our DFT code", "known_error": "In our tests on 61 crystals, our DFT code and VASP agreed within 0.05 eV on a centre and 1 point on a share nine times in ten, but another choice of orbitals often changes a share by 10 to 60% of itself, and typically moves a centre by 0.1 eV, or by 0.3 for an early metal's d and 0.7 for a metal's p."}, "notes": ["Our DFT code projects the states on free atoms' orbitals, made orthogonal by Löwdin's method, and our own script averages over energy, so counts and shares are approximate.", "A shell's centre is the mean energy of the middle 80% of its filled states, over all its element's atoms, and its marks are the means around their 10% and 90% points. Its count includes its share of the bonds, so a formally empty shell has one too.", "What a shell has below the lowest energy that is counted, as in the 2s bands of N, O and F, is left out, so its count can be short.", "Energies are from the valence-band top, and states are counted down to −12 eV, or −17 for Ba 5p. A shell may have gaps between its marks, so its centre is a mean and needn't be a level. Weight in a distant band can pull a mark far out, and the centre too.", "The shares of the highest filled and the lowest empty state are means over any states that are degenerate with them. Those within 0.3 eV can differ, since a flatter band nearby can outweigh that state.", "The rest of the states lies in shells that aren't named, such as most elements' outer s, or in no orbital, as between the atoms. Most metals' empty p shells aren't projected on, so their neighbours' counts and shares take in part of that weight.", "The empty d shell of Ba is projected on for the shares, and not for the counts.", "The d shell of Ba is wide enough to take in part of the neighbours' states, so its weight in the filled states can be too high.", "These states are calculated without spin–orbit coupling, which would split Ba 5p.", "The remaining notes are on the crystal's structure and ground state.", "The gap in r²SCAN is typically 20 to 30% too narrow, by our tests."], "caution": "The crystal's structure or ground state is in some doubt; see the notes after the results.", "values": {"filled_shells": {"Ba 5p": {"electrons_per_atom": 5.9, "centre_eV": -12.49, "lower_mark_eV": -13.6, "upper_mark_eV": -11.4}, "N 2p": {"electrons_per_atom": 4.8, "centre_eV": -0.36, "lower_mark_eV": -0.7, "upper_mark_eV": -0.1}, "F 2p": {"electrons_per_atom": 5.7, "centre_eV": -5.6, "lower_mark_eV": -5.7, "upper_mark_eV": -5.5}}, "shares_within_0.3_eV_of_the_valence_band_top_percent": {"N 2p": 70, "Ba 5d": 22, "F 2p": 1, "the rest": 7}, "shares_within_0.3_eV_of_the_conduction_band_bottom_percent": {"Ba 5d": 98, "N 2p": 1, "the rest": 1}, "shares_of_the_highest_filled_state_percent": {"N 2p": 73, "Ba 5d": 18, "F 2p": 2, "the rest": 6}, "shares_of_the_lowest_empty_state_percent": {"Ba 5d": 100}}, "structure": {"cell": {"a": 3.995, "c": 19.915}, "sites": [["Ba", "6c", 0, 0, 0.2578], ["N", "3a", 0, 0, 0], ["F", "3b", 0, 0, 0.5]], "relaxed_in": "r²SCAN", "starting_structure": "a calculated one from the Materials Project"}, "ground_state": {"method": "r²SCAN", "program": "our DFT code", "energy_above_hull_meV_per_atom": 0, "magnetic_order": "none"}, "notes_on_the_results": {"notes": ["The highest energy at which Ba 5p holds most of the states is −11.97 eV, and the next band begins 1.50 eV above that.", "The remaining notes are on the crystal's structure and ground state.", "Learned potentials relaxed some other structures of this formula and put them higher, and DFT didn't calculate them, so one may still be lower."]}, "run_times": {"this_property": ["Our DFT code, r²SCAN single point with density of states, 2 runs (4 atoms, 8×8×8 k-mesh, 16×16×16 k-mesh for the density of states): 12 to 18 s each on 4 vCPUs.", "Of these, the runs added for the analysis of the shells used 72 vCPU-seconds.", "Of these, the runs added for the analysis of the band edges used 48 vCPU-seconds."]}}